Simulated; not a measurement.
{"formula": "Sc6Zn5", "space_group": "Immm", "property": "magnetic ground state among collinear orders", "method": {"name": "r²SCAN", "program": "dft", "known_error": "On metals with no moment on V to Ni or in an f shell in our tests, it told rightly whether a magnet has a net moment or is an antiferromagnet in 4 of 7, gave moments to 7 of 18 that have no magnetic order, and made weak magnets' moments several times too large. Its competing phases and elements may have used any of our builds. Put on one zero, their energies agreed within 0.13 meV per atom in nine of ten, but about one magnetic run in fifty ended in another state."}, "structure": {"cell": {"a": 4.608, "b": 6.761, "c": 13.848}, "sites": [["Sc", "4g", 0, 0.2593, 0], ["Sc", "8l", 0, 0.2426, 0.3396], ["Zn", "2b", 0, 0.5, 0.5], ["Zn", "4i", 0, 0, 0.1698], ["Zn", "4j", 0.5, 0, 0.3245]], "relaxed_in": "r²SCAN", "starting_structure": "a calculated one from the Alexandria database"}, "values": {"magnetic_order": "none", "kind_of_order_is_decided_in_this_method": true, "net_moment_μB_per_formula_unit": 0.0}, "ground_state": {"method": "r²SCAN", "program": "dft", "energy_above_hull_meV_per_atom": 92}, "notes_on_the_results": {"notes": ["No lower state came from starting with parallel or opposed spins."]}}